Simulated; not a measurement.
{"formula": "Ba3La2(CO3)5F2", "space_group": "C2/m", "property": "dielectric response", "method": {"name": "r²SCAN perturbation theory, at 0 K", "program": "dft", "known_error": "In our tests against measurements, in r²SCAN, electronic permittivities of main-group and closed-shell compounds were typically 4% too high (65 crystals), and static ones under 20 were 4% off (85, mostly measured at room temperature)."}, "notes": ["The indices and the reflectance, at normal incidence, hold well below the gap and above the vibrations, and the polarisability is by Clausius and Mossotti's relation. A single permittivity is a mean over directions, and the single index and the reflectance follow from the mean electronic permittivity. The principal indices are listed lowest first, and the birefringence is their spread.", "Tensors have x along a and y in the plane of a and b, and a Born tensor is that of the atom at its site's listed position, with a row for each direction of the field. An element's sites are numbered in the structure's order.", "The listed frequencies are harmonic, at Γ and transverse, with each degenerate set given once. Stability away from Γ wasn't calculated.", "The remaining notes are on the crystal's structure and ground state.", "The gap in r²SCAN is typically 20 to 30% too narrow, by our tests."], "structure": {"cell": {"a": 21.49, "b": 5.106, "c": 13.275, "beta": 94.81}, "sites": [["Ba", "2a", 0, 0, 0], ["Ba", "2d", 0, 0.5, 0.5], ["Ba", "4i", 0.1862, 0, 0.5954], ["Ba", "4i", 0.3075, 0, 0.8995], ["La", "4i", 0.1001, 0, 0.3155], ["La", "4i", 0.3948, 0, 0.2121], ["C", "4i", 0.0414, 0, 0.6996], ["C", "4i", 0.1503, 0, 0.9612], ["C", "4i", 0.254, 0, 0.2244], ["C", "4i", 0.3391, 0, 0.5969], ["C", "4i", 0.4516, 0, 0.8545], ["O", "4i", 0.0993, 0, 0.7336], ["O", "4i", 0.1943, 0, 0.2194], ["O", "4i", 0.2058, 0, 0.0036], ["O", "4i", 0.3974, 0, 0.6305], ["O", "4i", 0.4905, 0, 0.1131], ["O", "8j", 0.0125, 0.2182, 0.6858], ["O", "8j", 0.0779, 0.2817, 0.1584], ["O", "8j", 0.1211, 0.2178, 0.9426], ["O", "8j", 0.1895, 0.2808, 0.4167], ["O", "8j", 0.2153, 0.2832, 0.7754], ["F", "4i", 0.073, 0, 0.4861], ["F", "4i", 0.3747, 0, 0.388]], "relaxed_in": "r²SCAN", "starting_structure": "a measured one from the Crystallography Open Database"}, "values": {"static_permittivity": 10.7, "electronic_permittivity": 2.96, "ionic_permittivity": 7.77, "refractive_index": 1.72, "principal_refractive_indices": [1.617, 1.768, 1.772], "birefringence": 0.155, "reflectance_below_the_gap": 0.07, "electronic_polarisability_Å3_per_formula_unit": 34.2, "static_permittivity_tensor": [[10.8, 0, 0.86], [0, 12.9, 0], [0.86, 0, 8.58]], "electronic_permittivity_tensor": [[3.1, 0, 0.14], [0, 3.12, 0], [0.14, 0, 2.65]], "born_charges_e": [{"site": "Ba1", "mean": 2.7, "tensor": [[2.69, 0, 0.03], [0, 2.76, 0], [0.02, 0, 2.64]]}, {"site": "Ba2", "mean": 2.77, "tensor": [[2.67, 0, 0.01], [0, 2.7, 0], [-0.04, 0, 2.93]]}, {"site": "Ba3", "mean": 2.74, "tensor": [[2.77, 0, 0.1], [0, 2.54, 0], [0.04, 0, 2.9]]}, {"site": "Ba4", "mean": 2.7, "tensor": [[2.81, 0, -0.01], [0, 2.78, 0], [0.09, 0, 2.51]]}, {"site": "La1", "mean": 4.18, "tensor": [[4.23, 0, -0.03], [0, 4.23, 0], [-0.06, 0, 4.08]]}, {"site": "La2", "mean": 4.15, "tensor": [[4.22, 0, -0.05], [0, 4.2, 0], [-0.07, 0, 4.04]]}, {"site": "C1", "mean": 2.13, "tensor": [[2.8, 0, 0.86], [0, 3.03, 0], [0.79, 0, 0.56]]}, {"site": "C2", "mean": 2.33, "tensor": [[2.75, 0, 1.13], [0, 3.47, 0], [1.29, 0, 0.77]]}, {"site": "C3", "mean": 2.27, "tensor": [[3.66, 0, 0.17], [0, 2.9, 0], [0.14, 0, 0.25]]}, {"site": "C4", "mean": 2.13, "tensor": [[2.53, 0, 0.78], [0, 3.29, 0], [0.84, 0, 0.56]]}, {"site": "C5", "mean": 2.35, "tensor": [[3.14, 0, 0.94], [0, 3.4, 0], [0.88, 0, 0.51]]}, {"site": "O1", "mean": -1.65, "tensor": [[-2.23, 0, -0.4], [0, -1.75, 0], [-0.33, 0, -0.95]]}, {"site": "O2", "mean": -1.8, "tensor": [[-3.25, 0, 0.27], [0, -1.22, 0], [0.21, 0, -0.93]]}, {"site": "O3", "mean": -1.63, "tensor": [[-2.34, 0, -0.44], [0, -1.39, 0], [-0.62, 0, -1.15]]}, {"site": "O4", "mean": -1.6, "tensor": [[-2.03, 0, -0.43], [0, -1.85, 0], [-0.42, 0, -0.94]]}, {"site": "O5", "mean": -1.72, "tensor": [[-2.78, 0, -0.21], [0, -1.33, 0], [-0.3, 0, -1.06]]}, {"site": "O6", "mean": -1.61, "tensor": [[-1.77, 0.23, -0.33], [0.24, -2.16, 0.14], [-0.32, 0.16, -0.9]]}, {"site": "O7", "mean": -1.73, "tensor": [[-1.6, 0.54, -0.31], [0.49, -2.41, 0.46], [-0.24, 0.36, -1.2]]}, {"site": "O8", "mean": -1.75, "tensor": [[-1.45, 0.48, -0.36], [0.47, -2.47, 0.54], [-0.35, 0.47, -1.34]]}, {"site": "O9", "mean": -1.62, "tensor": [[-1.53, 0.29, -0.29], [0.28, -2.3, 0.19], [-0.31, 0.2, -1.01]]}, {"site": "O10", "mean": -1.62, "tensor": [[-1.96, -0.38, -0.14], [-0.31, -2.05, -0.07], [-0.14, -0.06, -0.86]]}, {"site": "F1", "mean": -1.33, "tensor": [[-1.22, 0, 0.07], [0, -1.07, 0], [0.1, 0, -1.71]]}, {"site": "F2", "mean": -1.32, "tensor": [[-1.12, 0, 0.09], [0, -1.2, 0], [0.13, 0, -1.63]]}], "infrared_active_frequencies_cm-1": [50, 55, 63, 67, 70, 74, 82, 85, 86, 88, 99, 100, 107, 111, 118, 128, 131, 131, 138, 149, 150, 158, 161, 163, 164, 166, 167, 178, 179, 184, 187, 188, 192, 196, 202, 204, 208, 212, 214, 219, 221, 227, 234, 243, 244, 259, 261, 276, 294, 310, 322, 679, 685, 687, 690, 695, 702, 708, 712, 714, 726, 852, 854, 859, 866, 869, 1081, 1090, 1094, 1098, 1102, 1395, 1416, 1429, 1433, 1454, 1469, 1469, 1481, 1483, 1538], "permittivity_that_each_adds": [0.41, 0.11, 0.05, 0.02, 0.01, 0.14, 0.18, 0.14, 0.3, 0.09, 0.13, 0.22, 0.07, 0.0, 0.03, 0.46, 0.0, 0.01, 0.21, 0.33, 0.45, 0.52, 0.01, 0.39, 0.1, 0.09, 0.52, 0.08, 0.07, 0.12, 0.02, 0.53, 0.1, 0.38, 0.05, 0.17, 0.24, 0.13, 0.03, 0.02, 0.09, 0.07, 0.01, 0.07, 0.12, 0.0, 0.0, 0.03, 0.0, 0.01, 0.05, 0.0, 0.0, 0.0, 0.0, 0.0, 0.01, 0.01, 0.0, 0.0, 0.0, 0.01, 0.0, 0.0, 0.0, 0.01, 0.0, 0.0, 0.0, 0.0, 0.0, 0.1, 0.01, 0.13, 0.02, 0.02, 0.01, 0.02, 0.02, 0.0, 0.0], "other_optical_frequencies_cm-1": [54, 61, 64, 67, 72, 76, 90, 97, 105, 107, 114, 117, 125, 131, 133, 144, 146, 148, 155, 163, 167, 175, 177, 178, 180, 184, 186, 192, 196, 197, 200, 201, 212, 213, 218, 218, 231, 233, 233, 237, 239, 261, 262, 267, 288, 291, 321, 325, 679, 684, 688, 694, 695, 700, 709, 712, 714, 725, 852, 855, 860, 864, 871, 1081, 1091, 1095, 1097, 1102, 1394, 1421, 1431, 1450, 1468, 1478, 1480, 1484, 1506, 1538], "highest_polar_longitudinal_frequency_cm-1": 1551}, "ground_state": {"method": "r²SCAN", "program": "dft", "energy_above_hull_meV_per_atom": 0, "magnetic_order": "none"}, "notes_on_the_results": {"notes": ["Of the 7.77 that the ions add to the mean permittivity, 0.53 comes from the vibration at 188 cm⁻¹ (kinetic energy 66% O, 19% La and 11% C). The lowest vibration that adds 0.1 or more is at 50 cm⁻¹ (88% Ba), and adds 0.41. The polar vibrations' mean frequency, weighted by what each adds and taken over inverse squares, is 116 cm⁻¹.", "The lowest optical vibration's kinetic energy is 88% Ba, and the highest one's 71% C and 29% O.", "The structure's symmetry forbids piezoelectricity."]}, "run_times": {"this_property": ["r²SCAN DFPT Γ-point phonons, permittivity and Born charges with their ground state (54 atoms, 25 k-points, further k-points of its own for the field's response): 5.0 min on 16 vCPUs (Intel Xeon)."]}}